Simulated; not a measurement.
{"formula": "BaS3", "space_group": "P2_12_12", "property": "lattice thermal conductivity", "of": {"temperature_K": 600}, "method": {"name": "the phonons' Boltzmann equation with three-phonon, four-phonon and isotope scattering, and wave-like tunnelling between branches, on forces from r²SCAN+rVV10", "program": "The DFT code, phono3py 4.13 and FourPhonon 1.3, with our own scripts for the force constants", "known_error": "In our tests near 300 K, some in PBEsol, crystals that were too anharmonic for this method or had imaginary modes came out at 0.3 to 4 times the measured value."}, "notes": ["An element's sites are numbered in the order in which the structure lists them.", "Wavevectors q are in the reciprocal axes of the conventional cell.", "The remaining notes are on the crystal's structure and ground state.", "A real form can lie above another if it is made at high pressure or temperature. DFT can also misrank two forms, as r²SCAN puts rutile above anatase, and hcp Co above bcc.", "The gap in r²SCAN+rVV10 is typically 20 to 30% too narrow, by our tests."], "caution": "Some of these results are doubtful; see the notes after them.", "values": {"conductivity_W_per_m_K": null}, "structure": {"cell": {"a": 8.424, "b": 9.987, "c": 5.043}, "sites": [["Ba", "2a", 0, 0, 0.0142], ["Ba", "2b", 0, 0.5, 0.9727], ["S", "4c", 0.1861, 0.2092, 0.5925], ["S", "4c", 0.2447, 0.0076, 0.5308], ["S", "4c", 0.2499, 0.2491, 0.9857]], "relaxed_in": "r²SCAN+rVV10", "starting_structure": "a calculated one from the Materials Project"}, "ground_state": {"method": "r²SCAN+rVV10", "program": "dft", "energy_above_hull_meV_per_atom": 59, "magnetic_order": "none"}, "notes_on_the_results": {"notes": ["The conductivity isn't settled, since in displacements as large as thermal motion's at 600 K the cubic forces are 33.8% of the harmonic ones, and we trust force constants of the lattice at rest only up to 30%. The fitted force constants give no imaginary phonon.", "Its phonons' widths are on average 13.1% of their frequencies, where we trust this perturbation theory only up to 8%. Without four-phonon scattering, whose calculated rates are unsure once they are so high, the mean width would be 7.7%. The solution itself came to 0.56 W/(m K), as a mean over directions. That and the figures below may be far off, and count as no values. In our tests, crystals that were too anharmonic mostly came out at 0.4 to 0.9 times their measured conductivities, but CuI at 4 times. The force constants were fitted to the forces in 86 randomly displaced supercells, with Born charges found by perturbation theory with r²SCAN.", "By direction, the solution came to 0.52 W/(m K) along a, 0.58 along b and 0.58 along c.", "The heat capacity is 1.53 MJ/(m³ K). In displacements as large as classical thermal motion's, the cubic forces are 34% of the harmonic ones. The strongest bonds set that figure, which says little of a loosely held atom. Over all the modes, most of which carry little heat, the phonons' widths are on average 13.1% of their frequencies, and would be 7.7% without four-phonon scattering. Four-phonon collisions make 22% of the scattering of those that carry the heat.", "Half of the heat is carried by phonons below 35 cm⁻¹, and nine tenths below 108, in a spectrum that reaches 461 and whose widest gap runs from 272 to 442. Half is carried by free paths of over 6.5 nm, in modes that hold 0.61% of the heat capacity. Half is carried by phonons that are faster than 2.1 km/s, and half by those that live longer than 2.6 ps. These medians follow whichever modes still carry the heat, so more scattering can raise them.", "By frequency, in steps of 20 cm⁻¹ from zero, the shares of the heat are 11, 46, 21, 9, 2, 2, 2, 1 and 3%, with 2% above 180. By branch, counted from the lowest at each wavevector, the first 6 carry 18, 25, 25, 7, 2 and 1%, and the other 42 together 22%.", "These are the 8 modes with the largest shares of the heat on this mesh of 539 wavevectors, each with its number of equivalent wavevectors, its frequency, speed and lifetime, and their joint share: branch 3 at q = (1/7, 0, 0), ×2, 24 cm⁻¹, 4.2 km/s, 17 ps, 5.6%; branch 3 at q = (0, 1/7, 0), ×2, 21 cm⁻¹, 4.3 km/s, 13 ps, 3.7%; branch 3 at q = (0, 0, 1/11), ×2, 27 cm⁻¹, 4.3 km/s, 8.9 ps, 3.5%; branch 3 at q = (0, 1/7, 1/11), ×4, 31 cm⁻¹, 3.8 km/s, 6.7 ps, 3.1%; branch 2 at q = (1/7, 0, 1/11), ×4, 22 cm⁻¹, 2.5 km/s, 12 ps, 2.6%; branch 3 at q = (1/7, 1/7, 0), ×4, 30 cm⁻¹, 3.9 km/s, 4.8 ps, 2.3%; branch 2 at q = (1/7, 1/7, 0), ×4, 19 cm⁻¹, 2.4 km/s, 12 ps, 2.3%; branch 3 at q = (1/7, 1/7, 1/11), ×8, 38 cm⁻¹, 3.6 km/s, 2.6 ps, 2.0%. The modes nearest Γ also stand for the longer waves that the mesh misses, so their shares, and those of the lowest frequencies, depend on the mesh. The four-phonon rates are sampled at random, so the lifetime and share of a mode that is scattered mostly that way can be far off.", "It would be 21% higher without four-phonon scattering, the same with one isotope of each element, and the same by relaxation times. Tunnelling between modes gives 36% of it, or 0.20 W/(m K), which is left out of the shares of the heat above. Our own correction for the longest sound waves, which phono3py's mesh samples poorly, gives 10% of the conductivity. In grains of 100 nm, whose walls scatter every phonon, it is 0.51 W/(m K), or 91% as much. Of the heat in those grains, tunnelling aside, half is carried below 39 cm⁻¹ and nine tenths below 119, and the lowest three branches carry 63%. With the bulk crystal's tunnelling, the conductivity within such a grain is 0.46 W/(m K) along a, 0.54 along b and 0.53 along c. Tunnelling isn't calculated again for the mean values without four-phonon scattering, with one isotope of each element and in grains, but is held at 0.20 W/(m K).", "By the fitted force constants, the lowest optical mode at Γ is 39 cm⁻¹, moving the atoms mostly along c, with 84% of its kinetic energy on Ba (59% on Ba2 and 25% on Ba1) and 16% on S (10% on S2); and the lowest mode of the waves that double the cell, at q = (0, 1/2, 0), is 30 cm⁻¹, moving the atoms mostly along c, with 73% of its kinetic energy on Ba (43% on Ba2 and 30% on Ba1) and 27% on S (11% on S2). Under 40 cm⁻¹ the fit can be off by tens of cm⁻¹, and can hide a weak instability.", "At 600 K its phonons are strongly damped. Heat then also shifts their frequencies, which is left out, and can change the value by a third or more.", "A separate calculation of its harmonic spectrum, by frozen waves, found no imaginary mode at its own wavevectors.", "The remaining notes are on the crystal's structure and ground state.", "The crystal lies 59 meV per atom above another structure of this formula, one from the Materials Project in space group P-42_1m."]}, "run_times": {"this_property": ["Drawing of randomly displaced supercells: 1 s on 4 vCPUs (AMD EPYC).", "r²SCAN+rVV10 single point, 90 runs: from 9 s (64 atoms, 4 k-points) to 37 s (80 atoms, 9 k-points) on 16 vCPUs, summing to 24 min.", "r²SCAN DFPT permittivity and Born charges with their ground state (16 atoms, 48 k-points, further k-points of its own for the field's response): 50 s on 16 vCPUs (AMD EPYC).", "phono3py and FourPhonon, phonon Boltzmann transport with three-phonon scattering and randomly sampled four-phonon processes, after a fit of force constants to given forces (16 atoms, 539 three-phonon q-points): 3.5 min on 16 vCPUs (AMD EPYC).", "Together these used 7.5 vCPU-hours."]}}